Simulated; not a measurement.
{"formula": "Sc6Ni2Rh", "space_group": "Immm", "property": "orbital make-up of the electronic states", "method": {"name": "r²SCAN, with Löwdin's projections of the states", "program": "our DFT code", "known_error": "In our tests on 61 crystals, our DFT code and VASP agreed within 0.05 eV on a centre and 1 point on a share nine times in ten, but another choice of orbitals often changes a share by 10 to 60% of itself, and typically moves a centre by 0.1 eV, or by 0.3 for an early metal's d and 0.7 for a metal's p."}, "notes": ["Our DFT code projects the states on free atoms' orbitals, made orthogonal by Löwdin's method, and our own script averages over energy, so counts and shares are approximate.", "A shell's centre is the mean energy of the middle 80% of its filled states, over all its element's atoms, and its marks are the means around their 10% and 90% points. Its count includes its share of the bonds, so a formally empty shell has one too.", "Energies are from the Fermi level, and states are counted down to −12 eV, or −17 for Sc 3d. A shell may have gaps between its marks, so its centre is a mean and needn't be a level. Weight in a distant band can pull a mark far out, and the centre too.", "Densities of states are of both spins, and are converged to about 5%, except beside narrow peaks and in dips. Those at the Fermi level are averaged over about 0.1 eV, so beside a steep edge they take in its tail.", "The rest of the states lies in shells that aren't named, such as most elements' outer s, or in no orbital, as between the atoms. Most metals' empty p shells aren't projected on, so their neighbours' counts and shares take in part of that weight.", "The d shell of Sc is wide enough to take in part of the neighbours' states, so its weight in the filled states and at the Fermi level can be too high."], "structure": {"cell": {"a": 8.586, "b": 8.763, "c": 9.031}, "sites": [["Sc", "8l", 0, 0.1736, 0.2013], ["Sc", "8m", 0.3218, 0, 0.2623], ["Sc", "8n", 0.3081, 0.258, 0], ["Ni", "4e", 0.1509, 0, 0], ["Ni", "4g", 0, 0.3742, 0], ["Rh", "2b", 0, 0.5, 0.5], ["Rh", "2c", 0.5, 0.5, 0]], "relaxed_in": "r²SCAN", "starting_structure": "a calculated one from the Alexandria database"}, "values": {"filled_shells": {"Sc 3d": {"electrons_per_atom": 1.9, "centre_eV": -1.55, "lower_mark_eV": -3.3, "upper_mark_eV": -0.2}, "Ni 3d": {"electrons_per_atom": 8.9, "centre_eV": -2.32, "lower_mark_eV": -3.2, "upper_mark_eV": -1.4}, "Rh 4d": {"electrons_per_atom": 8.4, "centre_eV": -2.74, "lower_mark_eV": -3.4, "upper_mark_eV": -1.9}}, "states_at_the_fermi_level_per_eV_per_atom": 0.85, "mean_states_per_eV_per_atom_in_ranges_from_the_fermi_level": {"−1.5 to 0 eV": 0.73, "−0.3 to 0 eV": 0.91, "0 to 0.3 eV": 0.9, "0 to 1.5 eV": 1.15}, "shares_at_the_fermi_level_percent": {"Sc 3d": 69, "Ni 3d": 9, "Rh 4d": 2, "the rest": 21}, "states_at_the_fermi_level_per_eV_per_atom_of_its_element": {"Sc 3d": 0.88, "Ni 3d": 0.33, "Rh 4d": 0.17}}, "ground_state": {"method": "r²SCAN", "program": "our DFT code", "energy_above_hull_meV_per_atom": 10, "magnetic_order": "none"}, "notes_on_the_results": {"notes": ["Within 1.5 eV of the Fermi level the density of states, per eV and atom and averaged over about 0.1 eV, is highest (1.92) at +1.35 eV. Within 1.5 eV of the Fermi level it is lowest (0.50) at −1.00 eV."]}, "run_times": {"this_property": ["Our DFT code, r²SCAN single point with density of states (18 atoms, 6×6×6 k-mesh, 11×11×11 k-mesh for the density of states): 74 s on 16 vCPUs (AMD EPYC)."]}}